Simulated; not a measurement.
{"formula": "RbK2PaS4", "space_group": "P2/m", "property": "effective masses", "method": {"name": "r²SCAN+rVV10 without spin–orbit coupling or phonons, as the bare bands' conductivity masses, averaged over each edge's carriers at 300 K", "program": "The DFT code and BoltzTraP2 26.3.1"}, "notes": ["A carrier's mass is the harmonic mean over directions.", "The distance to the next band is the least at one k-point, among the states within 0.1 eV of the edge.", "Values are capped at 50 mₑ. A heavier mass is only rough, and the interpolation's noise can make it far too light.", "In reality an actinide's 5f bands are much changed by spin–orbit coupling and by correlation, which are left out, so the figures for any edge that is made of them are only a rough guide.", "Coordinates of k are in the reciprocal axes of the conventional cell.", "The remaining notes are on the crystal's structure and ground state.", "Few compounds of Pa have been made, so a missing competing phase is likelier than usual.", "The gap in r²SCAN+rVV10 is typically 20 to 30% too narrow, by our tests.", "With spin–orbit coupling a gap in r²SCAN+rVV10 is usually too narrow, so it needn't be nearer the real one than the gap without."], "caution": "Some of these results are doubtful; see the notes after them.", "structure": {"cell": {"a": 7.571, "b": 4.209, "c": 7.849, "beta": 109.72}, "sites": [["Rb", "1a", 0, 0, 0], ["K", "1e", 0.5, 0.5, 0], ["K", "1g", 0.5, 0, 0.5], ["Pa", "1f", 0, 0.5, 0.5], ["S", "2m", 0.2063, 0, 0.7003], ["S", "2n", 0.2079, 0.5, 0.305]], "relaxed_in": "r²SCAN+rVV10", "starting_structure": "a calculated one from the Alexandria database"}, "values": {"electron_mass_mₑ": 9.1, "electron_masses_by_direction_mₑ": {"along b": 3.2, "along [101]": "over 50", "at 3° from [10−1]": "over 50"}, "electron_density_of_states_mass_mₑ": 15, "effective_density_of_conduction_states_at_300_K_per_cm3": 1.5e+21, "conduction_bottom_at": "zone-boundary point k = (0, 0.5, 0)", "distance_to_the_next_conduction_band_eV": 0.01, "hole_mass_mₑ": 1.3, "hole_masses_by_direction_mₑ": {"along b": 1.1, "at 8° from c": 1.3, "at 8° from the normal to the bc plane": 1.7}, "hole_density_of_states_mass_mₑ": 1.3, "effective_density_of_valence_states_at_300_K_per_cm3": 3.5e+19, "valence_top_at": "zone-boundary point k = (0.5, 0, −0.5)", "distance_to_the_next_valence_band_eV": 0.35}, "ground_state": {"method": "r²SCAN+rVV10", "program": "dft", "energy_above_hull_meV_per_atom": 54, "magnetic_order": "none"}, "notes_on_the_results": {"notes": ["Electrons, whose edge lies at the zone-boundary point k = (0, 0.5, 0): 3.20 mₑ along b, 53 along [101] and 2300 at 3° from [10−1], with a harmonic mean of 9.05. Their density-of-states mass, with all bands and valleys, is 15.2 mₑ. At the edge's own wavevector, the next band lies 0.07 eV higher. Among the states within 0.1 eV of the edge, that vertical distance falls to about 0.01 eV.", "HSE06 puts the conduction bottom at zone-boundary point k = (0.5, 0.5, 0), so the electrons' masses may differ from these."], "on_the_method": {"known_error": "We have no test on bands as narrow as its electrons', whose masses depend strongly on the functional, and whose real carriers often hop as small polarons."}}, "run_times": {"this_property": ["r²SCAN+rVV10 single point with band energies, 5 runs (8 atoms, 48 k-points): from 6 s (bands at 90 k-points) to 14 s (bands at 320 k-points) on 16 vCPUs (Intel Xeon), summing to 48 s.", "r²SCAN+rVV10 single point with band energies (8 atoms, 48 k-points, bands at 1 k-point): 9 s on 4 vCPUs (Intel Xeon).", "BoltzTraP2, band interpolation and Boltzmann transport (8 atoms, 6 bands, 410 irreducible k-points): 8 s on 4 vCPUs (AMD EPYC).", "Together these used 14 vCPU-minutes."]}}